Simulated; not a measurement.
{"reaction": "Ta(SiH3)Cl4 → TaCl4 + SiH3", "what": "Loss of SiH3 from tetrachloro(silyl)tantalum as a radical, in the gas", "ligands": {"SiH3": "silyl"}, "about": "Each species is calculated as one uncharged molecule in vacuum, in its lowest form found, whatever its form in a real solid, liquid or vapour. Molecules are chosen to fill series, and some have never been made.", "series": ["Loss of X from TaCl4X as a radical, in the gas"], "method": {"program": "The DFT code, in Gaussian basis sets, with all electrons and scalar relativity (X2C).", "structures": "Shapes, conformers and spins were searched with the learned potential OrbMol-v2. The lowest few of each spin were then relaxed in PBE0-D3(BJ), which also gave the harmonic vibrations. That used x2c-TZVPPall on C and H, and the energies' basis on other atoms.", "energies": "Single points on those structures, each with a search for lower electronic states, in x2c-TZVPPall (quadruple zeta from K on) with added diffuse functions, and with no counterpoise correction. Open shells are unrestricted, and so is a singlet where that lowers it. Each species has the spin that is lowest in ωB97M-V, which is the main method. ωB97M(2) is a double hybrid. Its second-order term can fail badly for a partly filled d shell, above all in the first row.", "CCSD(T)": "On restricted Hartree–Fock orbitals, in x2c-TZVPPall, plus MP2's change on going to x2c-QZVPPall with added diffuse functions. Hf to Hg instead have cc-pwCVTZ-PP and cc-pwCVQZ-PP, with core potentials. The valence is correlated, with any shells just under it, and the rest is frozen. It isn't extrapolated to a complete basis.", "thermal_terms": "An ideal gas at 1 bar, of rigid rotors with PBE0-D3(BJ)'s unscaled harmonic vibrations. The entropy of modes under about 100 cm⁻¹ is damped by Grimme's formula. Only one conformer counts, so entropies and free energies of floppy molecules are rough. All the methods share these terms, and the spin–orbit shift.", "charges_and_bond_orders": "Intrinsic charges and spin populations come from the DFT code's own form of intrinsic atomic orbitals, and bond orders are Wiberg–Mayer indices in similar orbitals.", "spin_orbit_coupling": "Its shift is that of self-consistent two-component PBE0, in a triple-zeta basis with spin–orbit core potentials on heavy atoms. A light degenerate radical has its first-order lowering instead, and a free F, Cl or Br atom has its hydride's shift plus that lowering (an atom's from the DFT code's built-in PBE atom)."}, "check_against_measurements": "This reaction counts as unchecked, as the check had too few cases like it. On 30 measured transition metals' bond enthalpies (nearly all to F, Cl or methyl, and none of them to Zr or Hf), ωB97M-V is off by a mean of 18 kJ/mol (4.8%), and passes the marks that were set beforehand.", "check_of_the_search": "Of 139 random reactions that were searched again, with 2.5 times the effort and other random starts, 0 of 263 species and 2 of 32 saddles came out over 4 kJ/mol lower. The largest fall in a barrier was 41 kJ/mol (13%). The reaction enthalpies moved by a mean of 0.1 kJ/mol (0.04%). That leaves out 1 whose repeat hadn't ended.", "products_less_reactants": {"enthalpy_at_298_K_kJ_per_mol": {"ωB97M-V": 179.5, "PBE0-D3(BJ)": 182.7, "r²SCAN-D4": 176.7, "ωB97M(2)": 190.4, "CCSD(T)": 186.9}, "agreement": "The 5 values agree on its sign. They span 14 kJ/mol, or 8% of ωB97M-V's.", "its_parts_kJ_per_mol": {"ωB97M-V electronic energy": 189.5, "spin–orbit shift": -2.1, "PBE0-D3(BJ) zero-point energy": -9.9, "heating to 298 K": 1.9}, "PBE0-D3(BJ)_entropy_at_298_K_J_per_mol_K": 157, "ωB97M-V_Gibbs_energy_at_1_bar_kJ_per_mol": {"298 K": 133, "500 K": 100, "700 K": 69}, "D3(BJ)_dispersion's_part_of_PBE0's_value_kJ_per_mol": 14.1}, "the_broken_bond_in_PBE0-D3(BJ)": {"ligand": "SiH3", "distances_Å": {"Ta–Si": 2.635}, "bond_order": 0.89, "relaxed_force_constant_N_per_m": 134, "ligand's_intrinsic_charge_e": -0.09, "ligand's_Bader_charge_e": 0.0, "electronic_energy_to_part_the_unrelaxed_fragments_kJ_per_mol": 230, "their_relaxation_afterwards_kJ_per_mol": {"the rest": -37, "the ligand": -1}}, "ceilings_on_the_rate": {"method": "A rough ceiling, as no path was searched: the equilibrium constant, times the rate at which the two products would rejoin if every collision of hard spheres 5 Å across did so, and at most kT/h. A barrier to rejoining, a change of spin or the need to line up makes the real rate lower, perhaps by powers of ten. It's the forward rate alone, in the high-pressure limit, so a small molecule at a reactor's pressure can be far slower, and a surface far faster. The rates aren't checked against measurements, and an error of 10 kJ/mol changes one 8-fold at 300 °C. The methods share their entropies, whose error can be tenfold too, and isn't in the spread.", "200 °C": {"log10_of_the_rate_per_s": {"ωB97M-V": -1.7, "PBE0-D3(BJ)": -2.1, "r²SCAN-D4": -1.4, "ωB97M(2)": -2.9, "CCSD(T)": -2.5}, "spread_across_methods_in_powers_of_ten": 1.5, "in_ωB97M-V": {"set_by": "the products' parting", "ΔH_kJ_per_mol": 178, "log10_of_the_prefactor_of_exp(−ΔH/RT)_per_s": 17.9}}, "300 °C": {"log10_of_the_rate_per_s": {"ωB97M-V": 1.7, "PBE0-D3(BJ)": 1.4, "r²SCAN-D4": 2.0, "ωB97M(2)": 0.7, "CCSD(T)": 1.0}, "spread_across_methods_in_powers_of_ten": 1.2, "in_ωB97M-V": {"set_by": "the products' parting", "ΔH_kJ_per_mol": 176, "log10_of_the_prefactor_of_exp(−ΔH/RT)_per_s": 17.8}}, "400 °C": {"log10_of_the_rate_per_s": {"ωB97M-V": 4.1, "PBE0-D3(BJ)": 3.8, "r²SCAN-D4": 4.3, "ωB97M(2)": 3.2, "CCSD(T)": 3.5}, "spread_across_methods_in_powers_of_ten": 1.1, "in_ωB97M-V": {"set_by": "the products' parting", "ΔH_kJ_per_mol": 175, "log10_of_the_prefactor_of_exp(−ΔH/RT)_per_s": 17.7}}}, "species": [{"species": "Ta(SiH3)Cl4", "name": "tetrachloro(silyl)tantalum", "formula": "H3Cl4SiTa", "spin": "singlet", "starts_relaxed": {"by the learned potential": 16, "by DFT, until clearly higher": 2}, "in_PBE0-D3(BJ)": {"bonds_to_the_centre": [{"ligand": "SiH3", "count": 1, "distances_Å": {"Ta–Si": 2.635}, "bond_order": 0.89, "relaxed_force_constant_N_per_m": 134, "ligand's_intrinsic_charge_e": -0.09}, {"ligand": "Cl", "count": 2, "distances_Å": {"Ta–Cl": 2.295}, "bond_order": 0.99, "relaxed_force_constant_N_per_m": 236, "ligand's_intrinsic_charge_e": -0.27}, {"ligand": "Cl", "count": 1, "distances_Å": {"Ta–Cl": 2.268}, "bond_order": 1.05, "relaxed_force_constant_N_per_m": 257, "ligand's_intrinsic_charge_e": -0.26}, {"ligand": "Cl", "count": 1, "distances_Å": {"Ta–Cl": 2.257}, "bond_order": 1.08, "relaxed_force_constant_N_per_m": 269, "ligand's_intrinsic_charge_e": -0.24}], "angles_degrees": {"Cl–Ta–Cl": [94, 96, 126, 160], "Cl–Ta–Si": [80, 117]}, "centre's_charge_e": {"intrinsic": 1.14, "Bader": 2.15}, "dipole_moment_D": 0.41, "highest_filled_level_eV": -7.73, "orbital_gap_eV": 4.5, "zero_point_energy_kJ_per_mol": 77.9, "entropy_at_298_K_J_per_mol_K": 443, "strongest_harmonic_infrared_bands_[cm⁻¹,km/mol]": [[380, 202], [848, 304], [951, 50], [2220, 80], [2231, 68]], "atoms_Å": "Ta 0.000 0.000 0.000; Si -0.354 -0.078 -2.610; H -1.534 -0.867 -3.046; H -0.396 1.263 -3.247; H 0.883 -0.782 -3.060; Cl -1.172 -1.964 -0.180; Cl 1.860 -1.015 0.809; Cl 1.133 1.894 -0.633; Cl -1.558 1.076 1.229"}}, {"species": "TaCl4", "name": "tantalum tetrachloride", "formula": "Cl4Ta", "spin": "doublet", "⟨S²⟩_in_ωB97M-V": 0.752, "starts_relaxed": {"by the learned potential": 16, "by DFT, until clearly higher": 5}, "in_PBE0-D3(BJ)": {"bonds_to_the_centre": [{"ligand": "Cl", "count": 4, "distances_Å": {"Ta–Cl": 2.266}, "bond_order": 1.06, "relaxed_force_constant_N_per_m": 278, "ligand's_intrinsic_charge_e": -0.29}], "angles_degrees": {"Cl–Ta–Cl": [103, 124]}, "centre's_charge_e": {"intrinsic": 1.15, "Bader": 2.23}, "centre's_intrinsic_spin_population": 0.91, "dipole_moment_D": 0.0, "highest_filled_level_eV": -5.84, "orbital_gap_eV": 2.72, "zero_point_energy_kJ_per_mol": 12.6, "entropy_at_298_K_J_per_mol_K": 382, "strongest_harmonic_infrared_bands_[cm⁻¹,km/mol]": [[107, 7], [392, 58], [406, 204]], "atoms_Å": "Ta 0.000 0.000 0.000; Cl 0.661 -1.938 -0.971; Cl 1.082 1.975 -0.246; Cl 0.254 -0.437 2.209; Cl -1.998 0.399 -0.992"}}, {"species": "SiH3", "name": "silyl radical", "formula": "H3Si", "smiles": "[SiH3]", "spin": "doublet", "⟨S²⟩_in_ωB97M-V": 0.751}], "run_times": ["search over shapes, conformers and spins, with the learned potential OrbMol-v2, 3 runs (4 to 9 atoms): 11 to 55 s each on 4 vCPUs (AMD EPYC).", "PBE0-D3(BJ) relaxations and vibrations, in the DFT code (9 atoms): 395 s on 8 vCPUs (AMD EPYC).", "single points in four functionals, with PBE0's charges and bond orders, in the DFT code (9 atoms): 159 s on 8 vCPUs (AMD EPYC).", "PBE0-D3(BJ) relaxations and vibrations, in the DFT code, 2 runs (4 to 5 atoms): 9 to 1,761 s each on 4 vCPUs (AMD EPYC).", "single points in four functionals, with PBE0's charges and bond orders, in the DFT code, 2 runs (4 to 5 atoms): 11 to 140 s each on 4 vCPUs (AMD EPYC).", "PBE0 single points without and with spin–orbit coupling, in the DFT code, 3 runs (4 to 9 atoms): 4 to 47 s each on 4 vCPUs (AMD EPYC).", "CCSD(T) in a triple-zeta basis, and MP2 in a quadruple-zeta one, in the DFT code, 2 runs (5 to 9 atoms): 123 to 214 s each on 16 vCPUs (AMD EPYC).", "CCSD(T) in a triple-zeta basis, and MP2 in a quadruple-zeta one, in the DFT code (4 atoms): 4 s on 4 vCPUs (AMD EPYC).", "PBE0-D3(BJ) single points of the two unrelaxed fragments, in the DFT code (5 atoms): 31 s on 4 vCPUs (AMD EPYC)."]}